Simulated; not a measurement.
{"formula": "La2Co2Si", "space_group": "C2/c", "property": "plasma frequency and Fermi velocity", "method": {"name": "r²SCAN", "program": "The DFT code and BoltzTraP2 26.3.1", "known_error": "In our tests on 28 metals, its plasma frequencies missed the measured ones by 13% in the median and were mostly too high, most of all in the magnets Fe and FeSn, at 1.7 and 2.6 times the measured."}, "notes": ["BoltzTraP2 interpolated the bands from 2220 irreducible k-points. The sums over the Fermi surface are at 300 K, without spin–orbit coupling. The plasma frequency is Drude's, unscreened. All electrons are taken to have one mean free path λ, which isn't calculated. Correlations that make electrons heavier are left out.", "The remaining notes are on the crystal's structure and ground state.", "r²SCAN puts the magnetic metals Cr, Fe and Co too low in energy beside many of their compounds, so one that has been made can seem unstable, most of all where that element is among its competing phases."], "caution": "The crystal's structure or ground state is in some doubt; see the notes after the results.", "structure": {"cell": {"a": 9.579, "b": 5.852, "c": 7.411, "beta": 109.06}, "sites": [["La", "8f", 0.1536, 0.1365, 0.163], ["Co", "8f", 0.1137, 0.3633, 0.5159], ["Si", "4e", 0, 0.6031, 0.25]], "relaxed_in": "r²SCAN", "starting_structure": "a guess, made by putting other elements into a known structure and scaling its cell"}, "values": {"plasma_frequency_eV": 1.41, "rms_fermi_velocity_1e5_m_per_s": 2.34, "resistivity_times_mean_free_path_1e-16_ohm_m2": 61.0, "lowest_plasma_frequency_eV": 1.19, "highest_plasma_frequency_eV": 1.72, "resistivity_times_mean_free_path_along_best_axis_1e-16_ohm_m2": 43.0, "resistivity_times_mean_free_path_along_worst_axis_1e-16_ohm_m2": 82.5}, "ground_state": {"method": "r²SCAN", "program": "dft", "energy_above_hull_meV_per_atom": 136, "magnetic_order": "none"}, "notes_on_the_results": {"notes": ["The plasma frequency is 1.72 eV along c, 1.26 normal to the bc plane and 1.19 along b, with a root mean square of 1.41. On their own k-mesh, these sums have 0.27 states per eV and atom at the Fermi level.", "The resistivity times λ is 43.0 × 10⁻¹⁶ Ω m² along c, 72.4 normal to the bc plane and 82.5 along b, with a harmonic mean of 61.0.", "The remaining notes are on the crystal's structure and ground state.", "Another structure of this formula, one from Alexandria in space group R-3m, lies 43 meV per atom below the crystal."]}, "run_times": {"this_property": ["r²SCAN single point with band energies, 8 runs (10 atoms, 240 k-points): from 8 s (bands at 114 k-points) to 87 s (bands at 1,110 k-points) on 16 vCPUs, summing to 3.8 min.", "BoltzTraP2, band interpolation and Boltzmann transport, 4 runs (10 atoms, 8 bands): from 4 s (114 irreducible k-points) to 23 s (2,220 irreducible k-points) on 4 vCPUs (Intel Xeon), summing to 37 s.", "Together these used 64 vCPU-minutes."]}}